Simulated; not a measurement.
{"formula": "MnPdAuZn", "space_group": "I-4m2", "property": "magnetic ground state among collinear orders", "method": {"name": "r²SCAN", "program": "dft", "known_error": "On metals of V to Ni other than oxides and halides in our tests, it told rightly whether a magnet has a net moment or is an antiferromagnet in 82 of 96, made strong magnets' net moments 14% too large on average, and gave moments to 13 of 22 that have no magnetic order. Its competing phases and elements may have used any of our builds. Put on one zero, their energies agreed within 0.13 meV per atom in nine of ten, but about one magnetic run in fifty ended in another state."}, "notes": ["The moments are spins alone, and a site's is that within a sphere whose radius is about 0.4 of its atom's shortest bond.", "The values with spin–orbit coupling rest on a further run, with no atom moved and the spins started along c. All the others leave it out.", "Plain r²SCAN's moments in the antiferromagnetic metals that we tested were about right where the measured ones are large, but 1 to 2 μB too high where those are about 2 μB or less. Plain r²SCAN also gives moments, small or large, to many metals that have no magnetic order."], "caution": "Some of these results are doubtful; see the notes after them.", "values": {"magnetic_order": "antiferromagnetic", "kind_of_order_is_decided_in_this_method": true, "net_moment_μB_per_formula_unit": 0.0, "site_moments_μB": {"Mn": [4.15, -4.15]}, "with_spin_orbit": {"sizes_of_spin_moments_μB": {"Mn": 4.14}}, "without_it_on_the_same_k_points": {"sizes_of_spin_moments_μB": {"Mn": 4.14}}, "list_of_orders": [{"order": "the ground state's order (spins opposed in 2/3 of the Mn–Mn pairs at 4.41 Å and 1/3 at 6.24 Å)", "energy_meV_per_magnetic_atom": -11.6}, {"order": "parallel spins", "energy_meV_per_magnetic_atom": 0}, {"order": "spins opposed in half of the Mn–Mn pairs at 4.41 Å and all at 6.24 Å", "energy_meV_per_magnetic_atom": 5.3}, {"order": "spins opposed in 2/3 of the Mn–Mn pairs at 4.41 Å and none at 6.24 Å", "energy_meV_per_magnetic_atom": 35}]}, "structure": {"cell": {"a": 4.491, "c": 6.029}, "sites": [["Mn", "2a", 0, 0, 0], ["Pd", "2c", 0, 0.5, 0.25], ["Au", "2d", 0, 0.5, 0.75], ["Zn", "2b", 0, 0, 0.5]], "relaxed_in": "r²SCAN", "starting_structure": "a calculated one from the Alexandria database"}, "ground_state": {"method": "r²SCAN", "program": "dft", "energy_above_hull_meV_per_atom": 60}, "notes_on_the_results": {"notes": ["By their coarse meshes of k-points, the list's energies can be several meV off.", "The crystal's relaxation began in space group F-43m with 4 atoms in the primitive cell, and didn't keep that symmetry.", "Spins are opposed in half of the Mn–Mn pairs at 4.38 Å and in all at 4.49 Å. The spins form (111) layers 1.4 Å apart, two up and two down. In the usual cubic axes of the undistorted crystal, they are (210) layers.", "This is the lowest state found from four collinear starts. The list's distances and energies, per Mn, are from rougher runs with fewer k-points, on the structure relaxed from parallel spins. With the two compared states relaxed and with the full k-points, this state lies 16.3 meV per Mn below parallel spins.", "By our own fit to the orders' energies, the couplings compete. So a non-collinear order, which this search leaves out, is likely to be lower."]}}